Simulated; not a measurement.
{"formula": "PtCrO2", "space_group": "R-3m", "property": "magnetic ordering temperature, exchange couplings and magnons", "method": {"name": "r²SCAN linear response, with a classical Monte Carlo", "program": "The DFT code and UppASD 6.0.2"}, "notes": ["These values belong to the calculated collinear order, which may well not be the real one, and another order would have others.", "The spins are turned slightly, with all the electrons free to relax, and the energy is mapped on E = −Σ J e·e over pairs of unit vectors, so a positive J favours parallel spins.", "The response leaves out the U with which the crystal was relaxed.", "The model leaves out anisotropy, which can hold a collinear order against a small gain.", "The Curie–Weiss temperature is much rougher than an ordering temperature, and can have the wrong sign where couplings compete.", "A coupling's neighbours are the number of such pairs that an atom of its first site has, on average.", "The values leave out spin–orbit coupling.", "The remaining notes are on the crystal's structure and ground state.", "A non-collinear magnetic order, of which none was calculated, may be lower.", "r²SCAN+U can choose the wrong magnetic order, or give one to a crystal that really has none."], "caution": "Some of these results are doubtful; see the notes after them.", "values": {"neel_temperature_K": null, "mean_field_temperature_K": null, "curie_weiss_temperature_K": -233, "model_keeps_the_order": false, "magnon_bandwidth_meV": null, "mean_spins_with_what_they_induce_μB": {"Cr": 2.89}, "chief_couplings": [{"pair": "Cr–Cr", "distance_Å": 2.91, "neighbours": 4, "spins": "opposed", "J_meV": -11.9}, {"pair": "Cr–Cr", "distance_Å": 2.91, "neighbours": 2, "spins": "parallel", "J_meV": -4.6}, {"pair": "Cr–Cr", "distance_Å": 5.04, "neighbours": 2, "spins": "parallel", "J_meV": 0.22}, {"pair": "Cr–Cr", "distance_Å": 5.04, "neighbours": 4, "spins": "half opposed", "J_meV": 0.13}, {"pair": "Cr–Cr", "distance_Å": 6.95, "neighbours": 6, "spins": "67% opposed", "J_meV": -0.46}]}, "structure": {"cell": {"a": 2.911, "c": 18.249}, "sites": [["Pt", "3a", 0, 0, 0], ["Cr", "3b", 0, 0, 0.5], ["O", "6c", 0, 0, 0.1103]], "relaxed_in": "r²SCAN+U (U = 1 eV on Cr)", "starting_structure": "a calculated one from the Materials Project"}, "ground_state": {"method": "r²SCAN+U", "program": "dft", "energy_above_hull_meV_per_atom": 0, "magnetic_order": "antiferromagnetic"}, "notes_on_the_results": {"notes": ["An oxide or a halide without a gap is often a false metal, whose couplings can be far from the real crystal's.", "In this calculation it is a metal.", "All of one atom's couplings add up to: Cr +39.7 meV. In such a sum each counts as positive where it favours this order. The model fades them out between 12 and 24 Å, and each sum is of the faded ones, though the chief couplings are given whole. Pairs that the crystal's symmetry relates have different couplings in this order, which no Heisenberg model on a rigid lattice would give. One cause may be that the order strains the cell, so that the pairs' lengths differ from those listed by up to 0.05 Å. The couplings are therefore averaged for all but the magnons, and then add up to: Cr +20.1 meV. In the model, parallel spins lie 40 meV per spin above this order, with the structure held.", "Cooled in UppASD, the model ends in a spiral or canted state, 4.7 meV per spin below this order. That gain is 32.1% of the cooled state's energy. In that state the Cr–Cr pairs at 2.91 Å that are parallel in this order have a mean cosine of −0.50, and the Cr–Cr pairs at 2.91 Å that are opposed in this order have a mean cosine of −0.50.", "In a classical Monte Carlo (UppASD) the cooled state orders at 36 K, against 114 K in mean field. Since that state isn't the collinear order that was calculated, neither of its temperatures is given as a value. Couplings from small turns may not hold so far from the calculated order, so they suggest only that turning some spins would lower it. In one direction the order has next to no stiffness, so the Monte Carlo's figure depends much on the shape of the sample that was simulated, and isn't given as a value.", "The response is on a k-mesh of 480 points, with a smearing of 0.1 eV.", "A metal's distant couplings converge slowly. In our test on 142 metals of up to 16 atoms, by the force theorem, a k-mesh 1.5 times as fine, with the couplings faded out by 36 Å, changed the mean-field temperature by a median 1%. It changed those stiffnesses and magnon speeds that we would give as values by a median 3%, and one in ten by over 14%, and it reversed the order's stability against small turns in 9 of the metals.", "The remaining notes are on the crystal's structure and ground state.", "In its magnetic order, a distortion strains the crystal by up to 0.4% and shifts atoms by up to 0.02 Å, which is averaged out in the structure that is given.", "The crystal comes out as a metal with its U, which suits insulators: a U favours moments, and an order of charges or orbitals that would open a gap can be missed."]}, "run_times": {"this_property": ["r²SCAN single point (16 atoms, 90 k-points, spin-polarised, light settings): 19 s on 4 vCPUs (AMD EPYC).", "r²SCAN single point with exchange couplings (16 atoms, 480 k-points, spin-polarised): 11 min on 16 vCPUs (Intel Xeon).", "UppASD, classical Heisenberg Monte Carlo temperature scan with the model's ground state and spin waves (4 spins and 2,576 couplings per cell, supercells of some thousands of spins): 7.7 min on 2 vCPUs (AMD EPYC).", "Together these used 3.2 vCPU-hours."]}}